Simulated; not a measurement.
{"formula": "C9H10N2", "space_group": "P2_1", "property": "relaxed structure and formation energy", "method": {"name": "r²SCAN+rVV10", "program": "dft", "known_error": "On molecular and organic crystals with hydrogen in our tests, none with a Hubbard U, it put 14 formation energies 0.1 eV per atom below their measured enthalpies, and made volumes 5% too small, on average. Its competing phases and elements may have used any of our builds. Put on one zero, their energies agreed within 0.13 meV per atom in nine of ten, but about one magnetic run in fifty ended in another state."}, "notes": ["The hull is built from a list of measured and predicted phases of these elements, in the same method. Most of those were relaxed by a learned potential and then loosely by DFT, which in a few left the potential's cell as it was.", "The formation energy leaves out zero-point energy, which matters with so much hydrogen, and in our tests those of compounds rich in N–H bonds lay 0.06 to 0.19 eV per atom below their measured enthalpies.", "The cohesive energy is relative to free atoms, and not to free molecules.", "An organic compound can lie far above the hull and still keep, since its bonds change only over high barriers.", "The groups are judged by their atoms' distances, and leave out bonds to metals.", "A label such as C1 counts that element's sites, in the structure's order.", "The formation energy is relative to graphite, H₂ molecules and N₂ molecules.", "Our list of phases has no other structure of this formula, so none was compared.", "In a crystal of molecules, the gap in r²SCAN+rVV10 was typically 35 to 45% narrower than by G₀W₀ in our tests."], "structure": {"cell": {"a": 5.902, "b": 7.124, "c": 9.005, "beta": 100.77}, "sites": [["C", "2a", 0.0145, 0, 0.3453], ["C", "2a", 0.1185, 0.564, 0.1474], ["C", "2a", 0.2032, 0.1124, 0.3381], ["C", "2a", 0.2053, 0.4643, 0.7634], ["C", "2a", 0.2137, 0.5401, 0.9183], ["C", "2a", 0.2634, 0.9695, 0.5657], ["C", "2a", 0.3077, 0.6775, 0.1481], ["C", "2a", 0.3606, 0.0929, 0.478], ["C", "2a", 0.368, 0.6627, 1.0027], ["H", "2a", 0.0544, 0.3224, 0.4794], ["H", "2a", 0.0682, 0.8908, 0.025], ["H", "2a", 0.0183, 0.5368, 0.2337], ["H", "2a", 0.2248, 0.1979, 0.2428], ["H", "2a", 0.2354, 0.3121, 0.7692], ["H", "2a", 0.3511, 0.5234, 0.7197], ["H", "2a", 0.3265, 0.9163, 0.6781], ["H", "2a", 0.3892, 0.7631, 0.2415], ["H", "2a", 0.509, 0.7324, 0.964], ["H", "2a", 0.5253, 0.1617, 0.51], ["N", "2a", 0.0549, 0.9139, 0.4835], ["N", "2a", 0.0642, 0.4817, 0.0082]], "relaxed_in": "r²SCAN+rVV10", "before_relaxation": {"source": "a measured one from the Crystallography Open Database", "space_group": "P2_1", "cell": {"a": 6.048, "b": 7.312, "c": 9.024, "beta": 100.78}, "sites": [["C", "2a", 0.0136, 0, 0.3451], ["C", "2a", 0.1268, 0.5654, 0.1462], ["C", "2a", 0.193, 0.113, 0.3367], ["C", "2a", 0.2014, 0.4632, 0.7613], ["C", "2a", 0.2144, 0.5384, 0.9163], ["C", "2a", 0.2619, 0.9743, 0.5615], ["C", "2a", 0.3029, 0.6797, 0.1402], ["C", "2a", 0.3488, 0.096, 0.4732], ["C", "2a", 0.3568, 0.6641, 0.9963], ["H", "2a", 0.0283, 0.3355, 0.4847], ["H", "2a", 0.0302, 0.8965, 0.0148], ["H", "2a", 0.053, 0.5489, 0.2294], ["H", "2a", 0.2088, 0.1887, 0.2538], ["H", "2a", 0.2242, 0.3292, 0.769], ["H", "2a", 0.3267, 0.5152, 0.7182], ["H", "2a", 0.33, 0.9369, 0.6603], ["H", "2a", 0.3761, 0.7563, 0.2195], ["H", "2a", 0.4721, 0.7294, 0.9604], ["H", "2a", 0.4887, 0.158, 0.4991], ["N", "2a", 0.0597, 0.9158, 0.4825], ["N", "2a", 0.0764, 0.4789, 0.0094]]}}, "values": {"formation_energy_eV_per_atom": -0.03, "energy_above_hull_meV_per_atom": 170, "cohesive_energy_eV_per_atom": 4.9, "band_gap_eV": 4.15, "gap_is_direct": false, "least_direct_gap_eV": 4.3, "density_g_per_cm3": 1.31, "volume_Å3_per_atom": 8.86, "magnetic_order": "none", "covalent_groups_of_non_metals_per_formula_unit": {"C9H10N2": 1}, "dimensions_of_bonding": 0, "is_polar": true, "nearest_neighbours_Å": {"H–N": 1.02, "C–H": 1.08, "C–N": 1.37}, "neighbours": {"C1 and C5": "1 N at 1.37 Å and 2 C at 1.38 to 1.49 Å", "C2 and C6": "1 H at 1.08 Å, 1 N at 1.37 Å and 1 C at 1.38 Å (N–C–C 108°)", "C3, C7, C8 and C9": "1 H at 1.08 Å and 2 C at 1.38 to 1.43 Å (C–C–C 107°)", "C4": "2 H at 1.10 Å (105° apart) and 2 C at 1.49 Å (C–C–C 115°)", "H1 and H2": "1 N at 1.02 Å, facing 1 N at 2.91 to 2.92 Å (N–H···N 129°, beyond van der Waals contact)", "H3, H4, H5, H6, H7, H8, H9 and H10": "1 C at 1.08 to 1.10 Å", "N1 and N2": "1 H at 1.02 Å and 2 C at 1.37 Å (C–N–C 110°)"}, "lowest_mixture_of_other_formulas": [{"formula": "NH3", "space_group": "P2_13", "share_of_atoms": 0.381, "formation_energy_eV_per_atom": -0.365, "structure_is_from": "the Materials Project"}, {"formula": "C", "share_of_atoms": 0.381}, {"formula": "CH4", "space_group": "I-43m", "share_of_atoms": 0.238, "formation_energy_eV_per_atom": -0.258, "structure_is_from": "the Materials Project"}], "energy_above_that_mixture_meV_per_atom": 170}, "measured": ["Measured at 153 K: a = 6.048 Å, b = 7.312 Å, c = 9.024 Å and β = 100.78° (Kim et al., Acta Crystallographica E, 2013; COD 2238806). The relaxed volume is 5.1% smaller. In the measured cell, the relaxed fractional coordinates put every atom but H within 0.08 Å of its measured place, and every H within 0.24 Å. A measured place of H is often rough, above all where it was found with X-rays, which hardly see H and put it too near the atom that it is bonded to.", "Measured: volume 9.33 Å³/atom (153 K, diffraction)."], "notes_on_the_results": {"notes": ["DFT reaches this structure both by itself and after a learned potential has taken the relaxation's first steps. No distortion of lower symmetry was looked for, except any that an order of spins or orbitals brings, so the crystal may be unstable against one.", "Its volume ends 5% smaller than in the measured structure from which it began. The calculation leaves out thermal and zero-point expansion.", "The strongest bonds, judged by their lengths, form separate C₉H₁₀N₂ groups, and the shortest contact between those is C–H at 2.22 Å. Between atoms other than H it is C–N at 3.22 Å.", "No moments survive from a start with parallel spins.", "The band gap is indirect, from the zone-boundary point k = (0, 0, 0.5) to Γ. The least direct gap lies at a point near k = (0.06, 0, −0.2). Here k is in the reciprocal axes of the conventional cell."]}, "run_times": {"relaxation_and_ground_state": ["The learned potential PET-MAD, first guess at the structure, which DFT may not use (42 atoms): 29 s on 4 vCPUs (AMD EPYC).", "r²SCAN+rVV10 single point, 2 runs (42 atoms, 24 k-points, spin-polarised): 14 to 20 s each on 16 vCPUs (Intel Xeon).", "r²SCAN+rVV10 relaxation, 4 runs (42 atoms): from 20 s (24 k-points, 7 steps) to 45 s (24 k-points, 13 steps) on 16 vCPUs (Intel Xeon), summing to 1.8 min.", "r²SCAN+rVV10 single point with band energies, 3 runs (42 atoms, 24 k-points): from 12 s (bands at 11 k-points) to 27 s (bands at 38 k-points) on 16 vCPUs (Intel Xeon), summing to 57 s.", "Together these used 55 vCPU-minutes."]}}